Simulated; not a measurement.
{"material": "amorphous Ti₀.₆Mg₀.₄O₁.₆ on GaN", "family": "amorphous insulators on GaN and silicon carbide", "design": {"channel": "GaN", "host": "Ti", "guest": "Mg", "share": 0.4, "nitrogen": 0}, "what": "band alignment of amorphous Ti₀.₆Mg₀.₄O₁.₆ on GaN(0001)", "method": "The line-up is the mean of 10 stacks in r²SCAN, and the insulator's edges are the median of 6 vibrating cells in dielectric-dependent PBE0. All were quenched with the learned potential PET-MAD. The channel's edges are HSE06's, with spin–orbit coupling. The code is our DFT code, but for the channel's lattice and spin–orbit shift and the permittivity, which are VASP's. The interfaces are abrupt, with no interlayer. A stack has a gap if r²SCAN gives it over 0.3 eV at its one k-point. The others are averaged in, and the barriers are unsound if they are the majority. The optical permittivity is from r²SCAN in VASP.", "check_against_measurements": {"summary": "Barriers for holes were compared with 18 photoemission values from three groups, mostly of simple oxides on GaN. A change of insulator within one group's values was 0.63 eV off, against 1.03 eV for predicting no change, but among the metal oxides alone it was hardly better than predicting no change. Barriers for electrons failed the same check (1.6 eV off, no better than no change), and oxynitrides, the interface's own dipole and the other properties are unchecked.", "properties": {"barrier for holes": {"bar": "missed, with an error in a change of 0.63 eV, where 0.5 was allowed and predicting no change gives 1.03", "least_change_taken_as_resolved": "0.65 eV"}}, "failed": {"barrier for electrons": "an error in a change of 1.63 eV, against a bar of 0.50 and 1.60 for predicting no change"}}, "caveats": ["The hybrid's gaps of these glasses can miss those of real films by about 2 eV either way. Silica's is 9.9 eV against a measured 8.9 (Afanas'ev and Stesmans, 2000), and MgO's barriers on GaN are 2.3 eV for holes and 0.1 for electrons, against a measured 1.2 and 2.8 (Supardan and colleagues, 2019)."], "caution": "Some of these results are doubtful; see the notes after them.", "against_photoemission": "This very pair wasn't compared. In the check's TiO₂ on GaN, the insulator's conduction edge over the channel's valence edge is 0.53 eV above one group's measured value, and the barrier for holes is 0.34 eV above one group's measured value. This design may miss by another amount.", "percent_of_stacks_with_a_gap": 100.0, "channel_gap_ev": 3.154, "values": {"electron_barrier_ev": 0.917, "hole_barrier_ev": 1.111, "insulator_gap_ev": 5.182, "density_g_cm3": 3.308, "optical_permittivity": 4.032}, "standard_errors_of_sampling": {"electron_barrier_ev": 0.104, "hole_barrier_ev": 0.101, "insulator_gap_ev": 0.082, "density_g_cm3": 0.047, "optical_permittivity": 0.048}, "definitions": "The barrier for holes is the channel's valence edge less the insulator's, and that for electrons is the insulator's conduction edge less the channel's. By our own rule, the glass's valence edge passes over one filled level for every 20 anions, which in oxides usually puts it 0.2 to 0.7 eV under the highest, and with nitrogen can put it further. Its conduction edge passes over up to as many empty levels that are spread over fewer than ten atoms.", "notes_on_the_results": {"known_limit": "Against 12 measured cases on GaN and SiC, ten of this method's conduction edges were within about 0.8 eV, as often high as low. MgO's was about 3 eV too low, and that of an oxide of Al and Ti 1.5 eV too high. So a change in the barrier for electrons between insulators was no better than predicting none. "}, "run_times": ["r²SCAN and HSE06 on the channel's crystal in our DFT code (4 atoms): 11 s on 16 vCPUs (Intel Xeon).", "melt, quench and vibrations of the glass with PET-MAD, 6 runs (112 atoms): 1,407 to 3,600 s each on 4 vCPUs (AMD EPYC, Intel Xeon).", "r²SCAN relaxation of the glass in our DFT code, 6 runs (112 atoms): 219 to 742 s each on 16 vCPUs (AMD EPYC, Intel Xeon).", "levels of the glass in our DFT code, once with HSE06 and twice with dielectric-dependent PBE0, 6 runs (112 atoms): 302 to 437 s each on 16 vCPUs (AMD EPYC).", "melt and quench of the insulator on the channel with PET-MAD, 10 runs (294 atoms): 836 to 1,898 s each on 16 vCPUs (AMD EPYC, Intel Xeon).", "r²SCAN relaxation of the stack in our DFT code, 10 runs (384 atoms): 339 to 1,080 s each on 16 vCPUs (AMD EPYC, Intel Xeon)."]}